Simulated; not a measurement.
{"formula": "K2Hg3Sn2S8", "space_group": "Aea2", "property": "relaxed structure and ground state", "method": {"name": "r²SCAN", "program": "ABINIT 10.8.3", "in_general": "The crystal is relaxed with density functional theory in ABINIT, a plane-wave PAW code, using r²SCAN, a meta-GGA functional, with spin. DFT starts from a learned potential's guess (PET-MAD or PET-OMat) where that lies near the starting structure, and from the starting structure too where the guess goes far. A few collinear magnetic orders are tried wherever a moment survives, and the relaxation keeps the starting symmetry unless such an order lowers it. All this is at 0 K, for perfectly ordered crystals, without zero-point energy, spin–orbit coupling, a Hubbard U or long-range dispersion forces. ABINIT's PAW files are the JTH set, which was made with PBE."}, "values": {"volume_Å3_per_atom": 28.41, "density_g_per_cm3": 4.57, "formation_energy_eV_per_atom": -0.653, "band_gap_eV": 1.67, "least_direct_gap_eV": 2.22, "magnetic_order": "none"}, "structure": {"cell": {"a": 19.824, "b": 10.035, "c": 8.569}, "sites": [["K", "8b", 0.1194, 0.2094, 0], ["Hg", "4a", 0, 0, 0.3556], ["Hg", "8b", 0.2465, 0.4624, 0.1882], ["Sn", "8b", 0.1339, 0.2154, 0.5035], ["S", "8b", 0.0303, 0.2276, 0.3507], ["S", "8b", 0.1269, 0.0144, 0.6587], ["S", "8b", 0.1329, 0.416, 0.6606], ["S", "8b", 0.2312, 0.2139, 0.3457]], "relaxed_in": "r²SCAN", "starting_structure": "a measured one from the Crystallography Open Database", "before_relaxation": {"space_group": "Aea2", "cell": {"a": 19.563, "b": 9.853, "c": 8.467}, "sites": [["K", "8b", 0.1163, 0.2066, 0], ["Hg", "4a", 0, 0, 0.3543], ["Hg", "8b", 0.2452, 0.4607, 0.1953], ["Sn", "8b", 0.1332, 0.215, 0.5071], ["S", "8b", 0.0308, 0.2302, 0.3483], ["S", "8b", 0.125, 0.0108, 0.6609], ["S", "8b", 0.1328, 0.4167, 0.665], ["S", "8b", 0.233, 0.2126, 0.3537]]}}, "measured": ["Measured at an unlisted temperature: a = 19.563 Å, b = 9.853 Å and c = 8.467 Å (Liao et al., Journal of the American Chemical Society, 2003; COD 4114010). The relaxed volume is 4.5% larger. In the measured cell, the relaxed fractional coordinates put every atom within 0.08 Å of its measured place."], "notes_on_the_results": {"notes": ["Relaxed K₂Hg₃Sn₂S₈: space group Aea2, 30 atoms in the primitive cell, 28.41 Å³ per atom, 4.57 g/cm³", "Neighbours: K has 8 S at 3.24 to 3.70 Å [KS₈ triangular dodecahedron]. Hg1 has 4 S (2 at 2.36 and 2 at 3.23 Å, the nearest two 178° apart) [HgS₄, with angles of 87, 92, 118 and 178°; 2 more S at 3.62 Å]. Hg2 has 4 S (2 at 2.44 to 2.45 and 2 at 2.85 to 2.90 Å, the nearest two 168° apart) [HgS₄, with angles of 89 to 168°]. Sn has 4 S (1 at 2.36, 2 at 2.42 and 1 at 2.44 Å) [SnS₄ tetrahedron, angles 104 to 113°]. S1 and S2 have 1 Hg at 2.36 to 2.44 Å, 1 Sn at 2.42 to 2.44 Å (Hg–S–Sn 99 to 100°) and 2 K at 3.29 to 3.52 Å. S3 has 1 Sn at 2.42 Å, 2 Hg at 2.45 and 3.23 Å and 2 K at 3.26 and 3.58 Å. S4 has 1 Sn at 2.36 Å, 2 Hg at 2.85 and 2.90 Å and 2 K at 3.24 and 3.70 Å. The shortest Hg–Sn distance is 3.65 Å and K–Hg 3.92 Å.", "Formation energy: −0.653 eV per atom, from bcc K (space group Im-3m), solid Hg (space group R-3m), grey Sn (space group Fd-3m) and orthorhombic S₈ (space group Fddd).", "Magnetism: no moments survive from a start with parallel spins.", "Band gap (r²SCAN): 1.67 eV, indirect, from the zone-boundary point k = (0, 1, 0) to Γ. The least direct gap is 2.22 eV, at Γ. Here k is in the reciprocal axes of the conventional cell."]}, "run_times": {"this_calculation": ["ABINIT, r²SCAN single point, 2 runs (30 atoms): 13 min (9 k-points, spin-polarised, light settings) and 15 min (30 k-points) on 16 vCPUs (Intel Xeon).", "The learned potential PET-OMat, finite-difference Hessian to precondition DFT's relaxation (30 atoms): 13 s on 4 vCPUs (AMD EPYC).", "ABINIT, r²SCAN relaxation (30 atoms, 9 k-points, 5 steps): 32 min on 16 vCPUs (Intel Xeon).", "ABINIT, r²SCAN single point with band energies (30 atoms, 16 k-points, bands at 43 k-points): 27 min on 16 vCPUs (Intel Xeon).", "Together these used 23 vCPU-hours."]}}